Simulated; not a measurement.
{"formula": "Ga2O3", "space_group": "C2/m", "property": "relaxed structure and ground state", "method": {"name": "r²SCAN0", "program": "dft", "in_general": "The crystal is relaxed with density functional theory in a plane-wave PAW code, using r²SCAN0, a hybrid of r²SCAN with a quarter of exact exchange, with spin. DFT starts from a learned potential's guess (PET-MAD or PET-OMat) where that lies near the starting structure, and from the starting structure too where the guess goes far. A few collinear magnetic orders are tried wherever a moment survives, and the relaxation keeps the starting symmetry unless such an order lowers it. All this is at 0 K, for perfectly ordered crystals, without zero-point energy, spin–orbit coupling, a Hubbard U or long-range dispersion forces. Here r²SCAN relaxes each crystal first and searches its magnetic orders. r²SCAN0 then relaxes it again on a coarser k-mesh, and its energy is corrected to the usual mesh by the change that r²SCAN shows between the two. In HSE06, where we tested it, that leaves an error of about 2 meV per atom in an insulator, and up to 20 in a metal. Where both functionals give a crystal no moments and a gap of over 0.15 eV, and r²SCAN shows that the coarser mesh displaces its structure, that is corrected in the same way."}, "structure": {"cell": {"a": 12.168, "b": 3.017, "c": 5.77, "beta": 103.87}, "sites": [["Ga", "4i", 0.0905, 0, 0.2945], ["Ga", "4i", 0.3413, 0, 0.1852], ["O", "4i", 0.1636, 0, 0.6092], ["O", "4i", 0.1734, 0, 0.0638], ["O", "4i", 0.4963, 0, 0.7566]], "relaxed_in": "r²SCAN0", "starting_structure": "a measured one from the Crystallography Open Database", "before_relaxation": {"space_group": "C2/m", "cell": {"a": 12.214, "b": 3.037, "c": 5.798, "beta": 103.83}, "sites": [["Ga", "4i", 0.0905, 0, 0.2946], ["Ga", "4i", 0.3413, 0, 0.186], ["O", "4i", 0.1645, 0, 0.6098], ["O", "4i", 0.1733, 0, 0.0632], ["O", "4i", 0.4959, 0, 0.7566]]}}, "values": {"volume_Å3_per_atom": 10.28, "density_g_per_cm3": 6.05, "formation_energy_eV_per_atom": -2.151, "band_gap_eV": 5.58, "least_direct_gap_eV": 5.58, "magnetic_order": "none"}, "measured": ["Measured at 273 K: a = 12.214 Å, b = 3.037 Å, c = 5.798 Å and β = 103.83° (Åhman et al., Acta Crystallographica C, 1996; COD 2004987). The relaxed volume is 1.5% smaller. In the measured cell, the relaxed fractional coordinates put every atom within 0.02 Å of its measured place."], "notes_on_the_results": {"notes": ["Relaxed Ga₂O₃: space group C2/m, 10 atoms in the primitive cell, 10.28 Å³ per atom, 6.05 g/cm³", "Neighbours: Ga1 has 4 O (3 at 1.82 and 1 at 1.85 Å) [GaO₄ tetrahedron, angles 106 to 120°]. Ga2 has 6 O at 1.92 to 2.06 Å [GaO₆ octahedron, angles 81 to 103°]. O1 has 3 Ga (1 at 1.82 and 2 at 1.93 Å). O2 has 4 Ga (1 at 1.85, 1 at 1.99 and 2 at 2.06 Å). O3 has 3 Ga (2 at 1.82 and 1 at 1.92 Å). The shortest Ga–Ga distance is 3.02 Å.", "Formation energy: −2.151 eV per atom, from α-Ga (space group Cmce) and O₂ molecules.", "Magnetism: no moments.", "r²SCAN had relaxed the crystal to 10.50 Å³ per atom.", "Band gap (r²SCAN0): 5.58 eV, direct, at Γ. The valence bands are as high at a point near k = (0.99, 0.1, −0.49), to within 0.01 eV. On this structure r²SCAN's gap is 3.22 eV, and its least direct gap is 3.25 eV. Here k is in the reciprocal axes of the conventional cell."]}, "run_times": {"this_calculation": ["r²SCAN single point, 4 runs (10 atoms): from 3 s (36 k-points) to 15 s (405 k-points) on 4 vCPUs (Intel Xeon), summing to 41 s.", "r²SCAN relaxation (10 atoms, 96 k-points, 6 steps): 18 s on 4 vCPUs (Intel Xeon).", "r²SCAN0 relaxation (10 atoms, 36 k-points, 5 steps): 1.8 min on 16 vCPUs (AMD EPYC).", "r²SCAN single point with band energies, 3 runs (10 atoms, 96 k-points): from 8 s (bands at 15 k-points) to 19 s (bands at 179 k-points) on 4 vCPUs (Intel Xeon), summing to 36 s.", "r²SCAN0 single point with band energies (10 atoms, 72 k-points, bands at 2 k-points): 20 s on 16 vCPUs (AMD EPYC).", "Together these used 41 vCPU-minutes."]}}